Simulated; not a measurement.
{"formula": "C11H14N3O5P", "space_group": "P-1", "property": "Bader charges", "method": {"name": "r²SCAN+rVV10, with Bader's analysis of the density", "program": "our DFT code", "known_error": "In our tests on over 100 crystals, our DFT code's and VASP's mean charges of an element differed by 0.01 e in the median, and by about 0.3 e at most, in perchlorates, where our DFT code's match a calculation with all the electrons."}, "notes": ["Sites are numbered by element in the order of the structure's list, and are given only where an element's atoms differ by 0.05 e or more.", "A Bader charge is not an oxidation state: in a salt it's usually smaller, and in an alloy it also counts how the atoms share the space.", "Our own script averages the atoms' charges, and gives any maximum of the density on a bond between two like atoms of a non-metal or metalloid to those atoms.", "The remaining notes are on the crystal's structure and ground state.", "In a crystal of molecules, the gap in r²SCAN+rVV10 was typically 35 to 45% narrower than by G₀W₀ in our tests."], "structure": {"cell": {"a": 8.112, "b": 8.5, "c": 9.865, "alpha": 77.92, "beta": 75.61, "gamma": 81.97}, "sites": [["C", "2i", 0.0137, 0.3111, 0.2372], ["C", "2i", 0.0143, 0.1414, 0.762], ["C", "2i", 0.0265, 0.2961, 0.0975], ["C", "2i", 0.0956, 0.8632, 0.3395], ["C", "2i", 0.1456, 0.3627, 0.2787], ["C", "2i", 0.1761, 0.3326, -0.0032], ["C", "2i", 0.2713, 0.9226, 0.2679], ["C", "2i", 0.2941, 0.3994, 0.1767], ["C", "2i", 0.3099, 0.3843, 0.0362], ["C", "2i", 0.3817, 0.917, 0.3753], ["C", "2i", 0.4177, 0.743, 0.4498], ["H", "2i", 0.0303, 0.9399, 0.4166], ["H", "2i", 0.0309, 0.0226, 0.8277], ["H", "2i", 0.0441, 0.7697, 0.1706], ["H", "2i", 0.0811, 0.7419, 0.9299], ["H", "2i", 0.1396, 0.177, 0.7022], ["H", "2i", 0.1331, 0.3736, 0.3882], ["H", "2i", 0.1877, 0.3231, 0.8869], ["H", "2i", 0.2523, 0.0486, 0.2157], ["H", "2i", 0.3649, 0.1042, 0.4651], ["H", "2i", 0.3984, 0.437, 0.2092], ["H", "2i", 0.3773, 0.3478, 0.4879], ["H", "2i", 0.4262, 0.4117, 0.9572], ["H", "2i", 0.505, 0.9611, 0.317], ["H", "2i", 0.4783, 0.6721, 0.3662], ["P", "2i", 0.2229, 0.6476, 0.534], ["O", "2i", 0.1151, 0.6971, 0.4164], ["O", "2i", 0.1348, 0.7358, 0.6644], ["O", "2i", 0.2421, 0.4695, 0.5763], ["O", "2i", 0.2963, 0.0143, 0.4753], ["O", "2i", 0.4734, 0.2681, 0.456], ["N", "2i", 0.3459, 0.8944, 0.9236], ["N", "2i", 0.3498, 0.8668, 0.0406], ["N", "2i", 0.3674, 0.8222, 0.1626]], "relaxed_in": "r²SCAN+rVV10", "starting_structure": "a measured one from the Crystallography Open Database"}, "values": {"mean_charges_e": {"C": 0.14, "H": 0.15, "P": 3.59, "O": -1.33, "N": -0.16}, "charges_of_unlike_sites_e": {"C1": 0.41, "C2": 0.0, "C3": -0.01, "C4": 0.44, "C5": -0.01, "C6": -0.03, "C7": 0.33, "C8": -0.03, "C9": -0.04, "C10": 0.58, "C11": -0.13, "H1": 0.08, "H2": 0.04, "H3": 0.02, "H4": 0.08, "H5": 0.05, "H6": 0.1, "H7": 0.07, "H8": 0.07, "H9": 0.63, "H10": 0.06, "H11": 0.64, "H12": 0.05, "H13": 0.07, "H14": 0.08, "O1": -1.37, "O2": -1.4, "O3": -1.52, "O4": -1.19, "O5": -1.18, "N1": 0.07, "N2": -0.19, "N3": -0.37}, "mean_basin_volumes_Å3": {"C": 9.5, "H": 5.7, "P": 3.7, "O": 16.0, "N": 14.9}}, "ground_state": {"method": "r²SCAN+rVV10", "program": "our DFT code", "energy_above_hull_meV_per_atom": 332, "magnetic_order": "none"}, "notes_on_the_results": {"notes": ["The basins leave out 2% of the cell, where the density is under 0.001 electrons per bohr³.", "The remaining notes are on the crystal's structure and ground state.", "Its volume ends 5% smaller than in the measured structure from which it began. The calculation leaves out thermal and zero-point expansion."]}, "run_times": {"this_property": ["Our DFT code, r²SCAN+rVV10 single point with Bader charges (68 atoms, 60 k-points): 31 s on 16 vCPUs (AMD EPYC)."]}}